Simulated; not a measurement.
{"formula": "Rb2S3", "space_group": "Cmc2_1", "property": "surface energy and band edges", "of": {"face": "(2 2 1)", "terminations": ["Rb, with S at 0.67 Å and S at 1.09 Å beneath it as cut", "Rb, with S at 0.14 Å, Rb at 0.36 Å, S at 0.55 Å, S at 0.73 Å and S at 1.63 Å beneath it as cut"]}, "method": {"name": "r²SCAN+rVV10 on a slab", "program": "dft"}, "notes": ["The cut isn't flat, but goes round some atoms.", "The cut breaks 17.2 Rb–S (3.30 to 4.08 Å) bonds per nm², for the two new faces together.", "The slab's two sides differ, so its energy and stress are their means, and any pair of numbers is in the order of the terminations.", "The slab is bare and stoichiometric. A learned potential (PET-OMat) chose its cut.", "The remaining notes are on the crystal's structure and ground state.", "The gap in r²SCAN+rVV10 is typically 20 to 30% too narrow, by our tests."], "caution": "Some of these results are doubtful; see the notes after them.", "structure": {"cell": {"a": 7.449, "b": 10.387, "c": 7.616}, "sites": [["Rb", "4a", 0, 0.0733, 0], ["Rb", "4a", 0, 0.3957, 0.2258], ["S", "4a", 0, 0.2949, 0.6869], ["S", "8b", 0.2248, 0.3383, 0.8406]], "relaxed_in": "r²SCAN+rVV10", "starting_structure": "a measured one from the Crystallography Open Database", "slab": {"atoms": 60, "thickness_A": 16.9, "surface_cell": {"a": 6.39, "b": 16.52, "gamma": 82.9}}}, "values": {"mean_surface_energy_J_per_m2": null, "ionisation_energy_eV": null, "electron_affinity_eV": null}, "ground_state": {"method": "r²SCAN+rVV10", "program": "dft", "energy_above_hull_meV_per_atom": 0, "magnetic_order": "none"}, "notes_on_the_results": {"notes": ["As cut, the slab has an electric field inside, from a polar cut or from charge that passes between its sides, and it wasn't relaxed. Another termination of this face needn't have one. Such a field tilts a slab's levels, and makes its energy depend on its thickness. So its figures are unreliable, and none is given as a value.", "The remaining notes are on the crystal's structure and ground state.", "Learned potentials relaxed some other structures of this formula and put them higher, and DFT didn't calculate them, so one may still be lower."], "on_the_method": {"known_error": "None applies, since it gives no value."}}, "run_times": {"this_property": ["The learned potential PET-OMat, first guess at the structure, which DFT may not use (10 atoms): 10 s on 4 vCPUs (AMD EPYC).", "The learned potential PET-OMat, screening and relaxations of candidate slabs, 5 runs (at most 128 atoms): from 50 s (1 face) to 4.0 min (15 faces) on 16 vCPUs (Intel Xeon), summing to 8.6 min.", "r²SCAN+rVV10 single point, 17 runs: from 7 s (20 atoms, 32 k-points) to 12 min (100 atoms, 30 k-points, cell with vacuum) on 16 vCPUs, summing to 28 min.", "r²SCAN+rVV10 single point, 5 runs: from 9 s (10 atoms, 45 k-points) to 37 s (30 atoms, 4 k-points, cell with vacuum) on 4 vCPUs (Intel Xeon), summing to 1.9 min.", "r²SCAN+rVV10 single point (20 atoms, 405 k-points): 4 s on one H100 GPU.", "r²SCAN+rVV10 single point, 4 runs: from 7 s (10 atoms, 48 k-points) to 34 s (30 atoms, 12 k-points, cell with vacuum) on 4 vCPUs, summing to 63 s.", "r²SCAN+rVV10 relaxation in a fixed cell (30 atoms, 9 k-points, cell with vacuum, 5 steps): 48 s on 4 vCPUs (AMD EPYC 9R45).", "r²SCAN+rVV10 relaxation in a fixed cell, 5 runs (9 k-points, cell with vacuum): from 14 s (40 atoms, 4 steps) to 29 s (30 atoms, 6 steps) on 16 vCPUs, summing to 2.0 min.", "r²SCAN+rVV10 single point with band energies, 3 runs (40 atoms, bands at 16 k-points, cell with vacuum): from 35 s (9 k-points) to 60 s (12 k-points) on 16 vCPUs, summing to 2.3 min.", "r²SCAN+rVV10 single point with band energies, 2 runs (10 atoms, bands at 1 k-point): 8 s (36 k-points) and 9 s (45 k-points) on 4 vCPUs (Intel Xeon).", "HSE06 single point with band energies (10 atoms, 45 k-points, bands at 3 k-points): 19 s on 16 vCPUs (Intel Xeon).", "HSE06 single point, 3 runs (30 atoms, 4 k-points, cell with vacuum): 39 to 66 s each on 16 vCPUs, summing to 2.4 min.", "Together these used 12 vCPU-hours and 4 s of an H100.", "These runs were for 8 cuts of its faces together."]}}